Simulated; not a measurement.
{"formula": "SrMnN2", "space_group": "P2_1/c", "property": "electric field gradients and quadrupole couplings", "method": {"name": "r²SCAN", "program": "dft", "known_error": "In our tests on 74 crystals, none a known magnet or with a U, 83 quadrupole couplings lay typically 10% from the measured ones, but small ones can be far off, and in four salts with nearly degenerate d orbitals Fe's Mössbauer splittings were mostly 1.6 to 3 times too large."}, "notes": ["The gradients are for atoms at rest. Vzz is the tensor's principal value of largest size. A coupling is the size of eQVzz/h, for the isotope's tabulated quadrupole moment Q (Stone, IAEA, INDC(NDS)-0833, 2021). A site's number counts its element's sites in the structure's order.", "The gradients are those of the magnetic state, whose order, uneven filling of the orbitals or slight distortion can give a site a gradient or an asymmetry that the structure's symmetry forbids. Where it makes a site's atoms differ, the largest is given. An NQR line leaves out the hyperfine field of that order, which would split it.", "The remaining notes are on the crystal's structure and ground state.", "r²SCAN can choose the wrong magnetic order, or give one to a crystal that really has none."], "caution": "Some of these results are doubtful; see the notes after them.", "structure": {"cell": {"a": 6.028, "b": 7.492, "c": 5.522, "beta": 112.24}, "sites": [["Sr", "4e", 0.1597, 0.081, 0.3262], ["Mn", "4e", 0.3835, 0.6407, 0.4317], ["N", "4e", 0.2875, 0.0915, 0.9218], ["N", "4e", 0.2475, 0.712, 0.0885]], "relaxed_in": "r²SCAN", "starting_structure": "a calculated one from the Materials Project"}, "values": {"sites": {"Sr": {"Vzz_1e21_V_per_m2": -7.22, "asymmetry": 0.66, "isotope": "87Sr", "quadrupole_coupling_size_MHz": 53.2, "highest_NQR_line_MHz": 8.56}, "Mn": {"Vzz_1e21_V_per_m2": -3.64, "asymmetry": 0.84, "Vzz_axis": "towards a neighbouring N", "isotope": "55Mn", "quadrupole_coupling_size_MHz": 29.0, "highest_NQR_line_MHz": 7.89}, "N1": {"Vzz_1e21_V_per_m2": 1.64, "asymmetry": 0.58, "isotope": "14N", "quadrupole_coupling_size_MHz": 0.811, "highest_NQR_line_MHz": 0.726}, "N2": {"Vzz_1e21_V_per_m2": 1.84, "asymmetry": 0.94, "isotope": "14N", "quadrupole_coupling_size_MHz": 0.911, "highest_NQR_line_MHz": 0.898}}}, "ground_state": {"method": "r²SCAN", "program": "dft", "energy_above_hull_meV_per_atom": 31, "magnetic_order": "antiferromagnetic"}, "notes_on_the_results": {"notes": ["By Löwdin's projections, Mn's d orbitals hold 5.44 electrons, and dxy + dx²−y² − (dxz + dyz)/2 − dz² is −0.08, with z along the axis of Vzz. These counts move charge from anions to cations, so they compare only between sites with like neighbours, and to about 0.03 electron. A positive imbalance makes Vzz more positive, but uneven p orbitals, which aren't counted, often outweigh it.", "Where the asymmetry is near 1, Vzz's sign and axis say little.", "The remaining notes are on the crystal's structure and ground state.", "Calculated moments can open a gap as narrow as this crystal's in one that is really a metal, as r²SCAN's do in TaSe₂, though a real gap may also be wider."]}, "run_times": {"this_property": ["r²SCAN single point with electric field gradients (16 atoms, 384 k-points, spin-polarised): 2.4 min on 16 vCPUs (AMD EPYC).", "r²SCAN single point (16 atoms, 384 k-points, spin-polarised): 2.2 min on 16 vCPUs (AMD EPYC).", "Together these used 74 vCPU-minutes."]}}